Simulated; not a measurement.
{"formula": "MoSi2", "space_group": "I4/mmm", "property": "vacancy", "of": {"defect": "Si vacancy", "charge": 0}, "method": {"name": "r²SCAN supercell, relaxed in a fixed cell", "program": "dft", "known_error": "In 25 pure metals the vacancy's energy was 0.3 eV from the measured one on average and up to 1.1 eV off; no alloy or metallic compound was checked, and of magnetic compounds only two oxides, whose O vacancies were 0.3 and 0.9 eV too high."}, "values": {"formation_energy_with_its_atom_put_in_its_element_eV": null, "element_as": null, "change_of_net_moment_muB": null}, "structure": {"cell": {"a": 3.202, "c": 7.819}, "sites": [["Mo", "2a", 0, 0, 0], ["Si", "4e", 0, 0, 0.3353]], "relaxed_in": "r²SCAN", "starting_structure": "a measured one from the Crystallography Open Database"}, "ground_state": {"method": "r²SCAN", "program": "dft", "energy_above_hull_meV_per_atom": 0, "magnetic_order": "none"}, "notes_on_the_results": {"notes": ["Its energy isn't settled. The electrons or holes that it frees crowd the bands of so small a supercell, which can make its energy far too high. In a supercell of 60 atoms that repeats every 10.1 Å, the calculation gave 2.95 eV for the vacancy, against Si (space group Fd-3m). A lone vacancy's energy in this crystal may be very different, so nothing here counts as a value. A learned potential (PET-OMat) gave DFT its first guess."]}, "run_times": {"this_property": ["The learned potential PET-OMat, relaxations of a supercell with a vacancy (59 atoms, 1 defect position): 74 s on 16 vCPUs (AMD EPYC).", "r²SCAN relaxation in a fixed cell, 2 runs (3×3×3 k-mesh): 46 s (60 atoms, 4 steps) and 63 s (59 atoms, 5 steps) on 16 vCPUs (AMD EPYC).", "r²SCAN single point, 5 runs: from 12 s (59 atoms, 3×3×3 k-mesh) to 2.1 min (59 atoms, 3×3×3 k-mesh, spin-polarised) on 16 vCPUs, summing to 4.3 min.", "r²SCAN single point (3 atoms, 540 k-points): 1 s on 4 vCPUs (AMD EPYC).", "Together these used 2.0 vCPU-hours.", "Its runs, timed or not, include those on the perfect crystal, but not any shared ones behind its element's energy."]}}